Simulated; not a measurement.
{"formula": "NbPt", "space_group": "Pmma", "property": "relaxed structure and formation energy", "method": {"name": "r²SCAN", "program": "dft", "known_error": "On alloys and other crystals with few anions or none in our tests, it missed measured formation enthalpies by 0.05 eV per atom and volumes by 1.5% on average. Its competing phases and elements may have used any of our builds. Put on one zero, their energies agreed within 0.13 meV per atom in nine of ten, but about one magnetic run in fifty ended in another state."}, "notes": ["A learned potential took the relaxation's first steps, and DFT finished it. No distortion of lower symmetry was looked for, except any that an order of spins or orbitals brings, so the crystal may be unstable against one.", "The hull is built from a list of measured and predicted phases of these elements, in the same method. Most of those were relaxed by a learned potential and then loosely by DFT, which in a few left the potential's cell as it was.", "In our tests the cohesive energies of 22 transition metals missed by 0.4 eV per atom on average, and a compound carries its elements' errors in proportion.", "The states at the Fermi level are averaged over about 0.1 eV.", "The formation energy is relative to bcc Nb and fcc Pt.", "A real form can lie above another if it is made at high pressure or temperature. DFT can also misrank two forms, as r²SCAN puts rutile above anatase, and hcp Co above bcc."], "caution": "Some of these results are doubtful; see the notes after them.", "values": {"formation_energy_eV_per_atom": -0.692, "energy_above_hull_meV_per_atom": 18, "cohesive_energy_eV_per_atom": 6.75, "band_gap_eV": 0.0, "states_at_fermi_level_per_eV_per_atom": 0.54, "unenhanced_sommerfeld_coefficient_mJ_per_K2_per_mol_of_atoms": 1.27, "density_g_per_cm3": 14.68, "volume_Å3_per_atom": 16.29, "magnetic_order": "antiferromagnetic", "kind_of_order_is_decided_in_this_method": true, "net_moment_μB_per_formula_unit": 0.0, "formation_energy_with_spin_orbit_eV_per_atom": -0.687, "band_gap_with_spin_orbit_eV": 0.0, "states_at_fermi_level_with_spin_orbit_per_eV_per_atom": 0.55, "dimensions_of_bonding": 3, "is_polar": false, "nearest_neighbours_Å": {"Nb–Nb": 2.78, "Pt–Pt": 2.78}, "neighbours": {"Nb": "4 Nb (2 at 2.78 and 2 at 2.95 Å) and 8 Pt (4 at 2.81, 2 at 2.84 and 2 at 2.90 Å) [anticuboctahedron]", "Pt": "4 Pt (2 at 2.78 and 2 at 2.90 Å) and 8 Nb (4 at 2.81, 2 at 2.84 and 2 at 2.90 Å) [anticuboctahedron]"}, "lowest_mixture_of_other_formulas": [{"formula": "Nb2Pt3", "space_group": "Immm", "share_of_atoms": 0.625, "formation_energy_eV_per_atom": -0.724, "structure_is_from": "Alexandria"}, {"formula": "Nb2Pt", "space_group": "P4_2/mnm", "share_of_atoms": 0.375, "formation_energy_eV_per_atom": -0.536, "structure_is_from": "the Materials Project"}], "energy_above_that_mixture_meV_per_atom": -38}, "measured": ["Measured on PtNb (phase not stated): band gap 0 eV (a metal, no gap)."], "structure": {"cell": {"a": 4.655, "b": 2.785, "c": 5.028}, "sites": [["Nb", "2e", 0.25, 0, 0.1795], ["Pt", "2f", 0.25, 0.5, 0.6728]], "relaxed_in": "r²SCAN", "before_relaxation": {"source": "a calculated one from the Materials Project", "space_group": "Pmma", "cell": {"a": 4.653, "b": 2.796, "c": 5.044}, "sites": [["Nb", "2e", 0.25, 0, 0.1794], ["Pt", "2f", 0.25, 0.5, 0.674]]}}, "notes_on_the_results": {"notes": ["The values with spin–orbit coupling rest on a further run, with no atom moved and the spins started along c. All the others leave it out. The coupling's change in the states at the Fermi level is only rough, above all near a band's edge, since its tetrahedra aren't corrected for the bands' curvature.", "The crystal lies 18 meV per atom above another structure of this formula, one built by analogy with a form of VPt, in space group P4/mmm. That structure has a formation energy of −0.710 eV per atom and 16.2 Å³ per atom, and is listed with 2 atoms in its primitive cell. On its own mesh of k-points, that structure's gap is zero in r²SCAN.", "The relaxed crystal is itself among the listed phases, one from the Materials Project, and the Materials Project or the COD lists a sample in its space group.", "DFT often gives a metal weak moments that the real one lacks, so this one's may not be real."]}, "run_times": {"relaxation_and_ground_state": ["r²SCAN single point, 14 runs: from 6 s (4 atoms, 144 k-points, spin-polarised) to 49 s (8 atoms, 1,512 k-points, spin-polarised) on 4 vCPUs, summing to 4.4 min.", "r²SCAN single point, 4 runs (8 atoms, spin-polarised, light settings): from 10 s to 19 s (both of those: 360 k-points) on 16 vCPUs (AMD EPYC), summing to 52 s.", "r²SCAN relaxation, 4 runs: from 6 s (4 atoms, 600 k-points, spin-polarised, 5 steps) to 31 s (4 atoms, 3,060 k-points, spin-polarised, 5 steps) on 16 vCPUs, summing to 81 s.", "r²SCAN relaxation, 3 runs: from 11 s (4 atoms, 600 k-points, 5 steps) to 38 s (8 atoms, 300 k-points, spin-polarised, 5 steps) on 4 vCPUs, summing to 72 s.", "r²SCAN relaxation (4 atoms, 3,024 k-points, spin-polarised, 5 steps): 5 s on one H100 GPU.", "r²SCAN single point with band energies (8 atoms, 1,512 k-points, bands at 294 k-points, spin-polarised): 98 s on 4 vCPUs (Intel Xeon Platinum 8375C).", "r²SCAN single point with density of states (8 atoms, 192 k-points, 1,536-point k-mesh for the density of states, spin-polarised): 4 s on one H100 GPU.", "r²SCAN+SOC single point with density of states (8 atoms, 192 k-points, 1,536-point k-mesh for the density of states): 16 s on one H100 GPU.", "Together these used 65 vCPU-minutes and 25 s of an H100."]}}